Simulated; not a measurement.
{"film": "amorphous In–Ga–Zn oxide (In:Ga:Zn = 1:3:6)", "defect": "an oxygen vacancy", "method": "Plane-wave PAW DFT in VASP 6.6.1, with the potentials In_d, Ga_d_GW, Zn, O and H, at 450 eV, in a periodic amorphous cell of about 72 metal atoms, made self-consistent at the one k-point (¼, ¼, ¼). Each run begins with a rough one in PBEsol, which in a charged cell gives a BRMIX warning, as it starts from neutral atoms. Every run is a single point at a structure that r²SCAN relaxed in our DFT code, in a cell that a learned potential had quenched. A defect's structure is a minimum from a search about one site. It needn't be the lowest there, nor its charge the stable one. The cell has one defect for about 100 O, and a uniform background cancels any charge. Its O are matched to the perfect film's by the least movement, which also names any vacant site, and a distance from the defect is from the nearest of that site and its H. r²SCAN and LAK are meta-GGAs, and HSE06 is a screened hybrid. A quadrupole coupling, as NMR sees it, is C_Q = eQV_zz/h, where V_zz is the largest principal value in size of the electric field gradient at the nucleus, with the atoms at rest and no spin. η is that tensor's asymmetry, from 0 to 1, and near 1 the sign of C_Q means little. Q is 2.85783 for ²H, −25.58 for ¹⁷O, 772 for ¹¹⁵In, 107 for ⁷¹Ga and 122 for ⁶⁷Zn, in mb (Pyykkö, Mol. Phys. 116, 1328, 2018), the last good to 8%. The cores are frozen, so their polarisation is left out. The atoms described are any H, any hydroxyl's O, the nearest metal to any H on metal and, where electrons are trapped, the nearby metal or pair of metals whose spheres gain most s electrons in r²SCAN. Beside an H, those must also match the metals that hold the electrons in our DFT code. If that leaves no O or no metal, the most changed one is added, which is that within 4 Å whose 1s level the defect moves most, up or down. In, Ga and Zn count as bonded to O within 2.65, 2.35 and 2.5 Å, and to H within 2.45, 2.2 and 2.25, and H to O within 1.3.", "film's_making": "The film is modelled by 8 cubic, periodic and stoichiometric cells of 154 atoms, with no surface and no hydrogen of their own. A learned potential cooled each from a melt, at 10 K/ps from 1,900 to 700 K, at no pressure. r²SCAN relaxed the cells to zero pressure, though a cube keeps a shear stress of about 1 GPa, and aged them: it put a vacancy (neutral, and +2) or a proton at each O, or a hydride beside each metal atom, relaxed, undid that and relaxed again, and kept any form that was over 0.04 eV lower with no O–O or metal–metal bond. A wider search can still find lower ones. A sputtered or ALD film isn't made so, and its structure may differ.", "known_errors": "Against PySCF's r²SCAN with all electrons in 11 small molecules, the gradients at In, Ga and Zn were on average 10 to 12% too small with the usual potentials, and 2 to 4% with semicore ones, which free the next s and p shells. With either they were about 4% too small at O, and 3% too large at H. In four cells of amorphous InGaZnO₄, semicore potentials raised In's by 10%, Ga's by 9% and Zn's by 4%. No value here is corrected for that. In five defects' cells with the usual potentials, a cutoff of 600 eV or four k-points moved an element's in r²SCAN by under 1% on average. No larger cell was tried, and no second code has repeated a film.", "lab_check": "Against seven measured couplings of Zn, Ga and O in crystalline oxides and hydroxides, r²SCAN's median miss was 20%, which misses our bar of 15%, LAK's 20% and HSE06's 18%. r²SCAN's were 20 to 26% too small at three Ga, 43% at the one Zn, and up to 17% too large at three O. With semicore potentials, which we tried afterwards, its median miss was 18%. We found none at In or H, or in a film.", "series": "Quadrupole couplings: oxygen vacancies in amorphous In–Ga–Zn oxide (In:Ga:Zn = 1:3:6)", "cell": {"name": "cell 1, site 88", "atoms_with_no_defect": "In7 Ga21 Zn42 O84", "side_Å": 12.53, "film's_density_g/cm³": 5.44}, "charge": "0", "metals_about_the_vacant_site_in_the_perfect_film": "Ga2Zn", "atoms_within_4_Å_of_the_defect_or_described_below,_by_their_numbers_in_this_cell,_xyz_in_Å": "the vacant site: 0.00 0.00 0.00; Ga 8: 0.21 -0.48 -1.23; Ga 26: 0.29 -1.17 1.17; O 135: 0.33 1.41 -1.49; Zn 36: -0.16 2.30 0.14; O 91: -1.39 -0.86 2.10; O 121: -1.24 -1.33 -2.03; O 92: 1.72 -0.31 2.13; O 93: -2.04 2.01 0.93; O 127: 1.65 -0.77 -2.41; Ga 12: -2.69 0.35 1.47; Zn 61: 2.59 1.20 1.30; O 126: 1.34 2.77 1.19; Ga 17: 2.12 1.90 -1.91; O 117: 3.23 1.06 -0.66; O 90: 0.88 -2.80 1.84; Zn 44: -0.81 -3.12 -2.03; O 97: -2.67 2.12 -1.86; O 73: -3.73 -0.91 0.69; Zn 31: 3.53 -0.61 -1.66", "nuclei": [{"nucleus": "¹⁷O of atom 93", "is": "the most changed O within 4 Å", "neighbours_(and_how_many_O_each_metal_has)": "Ga at 1.86 Å (4 O), Ga at 1.98 Å (4 O), Zn at 2.06 Å (4 O), Zn at 2.08 Å (4 O)", "from_the_defect_Å": 3.01, "in_the_perfect_film": "Ga at 1.85 Å (4 O), Ga at 1.96 Å (4 O), Zn at 2.05 Å (4 O), Zn at 2.13 Å (5 O)", "moved_from_there_Å": 0.07, "in_the_perfect_film_in_r²SCAN": {"C_Q_MHz": -3.62, "η": 0.24}, "C_Q_MHz": {"r²SCAN": -3.31, "LAK": -3.12, "HSE06": -3.48}, "η": {"r²SCAN": 0.24, "LAK": 0.29, "HSE06": 0.2}}, {"nucleus": "⁷¹Ga of atom 8", "is": "a metal with a share of the trapped electrons", "neighbours": "O at 1.86, 1.89 and 1.91 Å; nearest metal Ga at 2.50 Å", "from_the_defect_Å": 1.34, "in_the_perfect_film": "O at 1.84, 1.86, 1.90, 1.91 and 2.34 Å; nearest metal Zn at 2.92 Å", "moved_from_there_Å": 0.79, "s_electrons_gained_in_r²SCAN": 0.1, "in_the_perfect_film_in_r²SCAN": {"C_Q_MHz": 20.7, "η": 1.0}, "C_Q_MHz": {"r²SCAN": 18.6, "LAK": 19.3, "HSE06": 19.4}, "η": {"r²SCAN": 0.52, "LAK": 0.62, "HSE06": 0.54}}, {"nucleus": "⁷¹Ga of atom 26", "is": "a metal with a share of the trapped electrons", "neighbours": "O at 1.86, 1.93 and 1.95 Å; nearest metal Ga at 2.50 Å", "from_the_defect_Å": 1.68, "in_the_perfect_film": "O at 1.82, 1.83, 1.89 and 1.89 Å; nearest metal Zn at 2.89 Å", "moved_from_there_Å": 0.3, "s_electrons_gained_in_r²SCAN": 0.09, "in_the_perfect_film_in_r²SCAN": {"C_Q_MHz": 22.4, "η": 0.92}, "C_Q_MHz": {"r²SCAN": -23.7, "LAK": -25.0, "HSE06": -25.2}, "η": {"r²SCAN": 0.18, "LAK": 0.17, "HSE06": 0.17}}], "other_atoms_within_4_Å": {"columns": "the atom (and its neighbours), its distance from the defect in Å, C_Q in MHz in the perfect film in r²SCAN, the same here in r²SCAN, LAK and HSE06, and η here in r²SCAN", "rows": ["O 135 (Ga2Zn, was Ga3Zn) 2.08 -2.45 2.84 2.67 2.98 0.92", "Zn 36 (4 O, was 5 O) 2.31 -12.1 22.8 23.2 23.1 0.51", "O 91 (Ga2Zn2) 2.66 -2.04 -1.91 -1.73 -2.09 0.52", "O 121 (GaZn2) 2.73 5.63 5.63 5.28 5.82 0.11", "O 92 (GaZn3) 2.76 -2.06 2.19 1.99 2.32 0.29", "O 127 (Ga2Zn) 3.03 5.52 5.40 5.08 5.58 0.56", "Ga 12 (4 O) 3.09 -15.9 -14.7 -14.6 -15.4 0.35", "Zn 61 (4 O) 3.14 -18.8 -22.4 -22.6 -23.4 0.32", "O 126 (InZn3) 3.30 2.28 1.61 1.57 1.63 0.47", "Ga 17 (4 O) 3.42 11.8 -11.7 -11.6 -12.3 0.86", "O 117 (InGaZn2) 3.46 -2.85 -2.46 -2.38 -2.59 0.80", "O 90 (GaZn2) 3.46 5.13 4.90 4.53 5.11 0.38", "Zn 44 (3 O) 3.81 55.8 55.4 56.2 56.4 0.52", "O 97 (Ga2) 3.88 -5.08 5.23 4.92 -5.44 0.99", "O 73 (Ga2Zn) 3.90 5.80 5.79 5.34 5.99 0.48", "Zn 31 (4 O) 3.95 19.3 20.7 20.9 20.9 0.61"]}, "run_times": ["r²SCAN ground state, with core levels and field gradients, in VASP, 2 runs (153 to 154 atoms): 414 to 635 s each on 16 vCPUs (AMD EPYC, Intel Xeon).", "LAK ground state, with core levels and field gradients, in VASP (153 atoms): 681 s on 16 vCPUs (AMD EPYC).", "HSE06 ground state, with core levels and field gradients, in VASP (153 atoms): 2,742 s on 16 vCPUs (Intel Xeon)."]}